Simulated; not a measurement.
{"formula": "NaBeScTe3", "space_group": "Cmcm", "property": "orbital make-up of the electronic states", "method": {"name": "r²SCAN+rVV10, with Löwdin's projections of the states", "program": "our DFT code", "known_error": "In our tests on 61 crystals, our DFT code and VASP agreed within 0.05 eV on a centre and 1 point on a share nine times in ten, but another choice of orbitals often changes a share by 10 to 60% of itself, and typically moves a centre by 0.1 eV, or by 0.3 for an early metal's d and 0.7 for a metal's p."}, "notes": ["Our DFT code projects the states on free atoms' orbitals, made orthogonal by Löwdin's method, and our own script averages over energy, so counts and shares are approximate.", "A shell's centre is the mean energy of the middle 80% of its filled states, over all its element's atoms, and its marks are the means around their 10% and 90% points. Its count includes its share of the bonds, so a formally empty shell has one too.", "Energies are from the valence-band top, and states are counted down to −17 eV. A shell may have gaps between its marks, so its centre is a mean and needn't be a level. Weight in a distant band can pull a mark far out, and the centre too.", "The shares of the highest filled and the lowest empty state are means over any states that are degenerate with them. Those within 0.3 eV can differ, since a flatter band nearby can outweigh that state.", "The rest of the states lies in shells that aren't named, such as most elements' outer s, or in no orbital, as between the atoms. Most metals' empty p shells aren't projected on, so their neighbours' counts and shares take in part of that weight.", "The d shell of Sc is wide enough to take in part of the neighbours' states, so its weight in the filled states can be too high.", "These states are calculated without spin–orbit coupling, which would split Te 5p.", "The remaining notes are on the crystal's structure and ground state.", "Without spin–orbit coupling, a narrow gap in r²SCAN+rVV10 of a compound of Sb, Te, Hg or Tl can be too wide as well as too narrow.", "With spin–orbit coupling a gap in r²SCAN+rVV10 is usually too narrow, so it needn't be nearer the real one than the gap without."], "values": {"filled_shells": {"Sc 3d": {"electrons_per_atom": 1.7, "centre_eV": -2.38, "lower_mark_eV": null, "upper_mark_eV": -1.2}, "Te 5s": {"electrons_per_atom": 1.7, "centre_eV": -10.9, "lower_mark_eV": -11.7, "upper_mark_eV": -8.0}, "Te 5p": {"electrons_per_atom": 4.6, "centre_eV": -2.42, "lower_mark_eV": -4.3, "upper_mark_eV": -0.9}}, "shares_within_0.3_eV_of_the_valence_band_top_percent": {"Te 5p": 94, "Sc 3d": 3, "the rest": 2}, "shares_within_0.3_eV_of_the_conduction_band_bottom_percent": {"Sc 3d": 82, "Te 5p": 7, "Te 5s": 1, "the rest": 11}, "shares_of_the_highest_filled_state_percent": {"Te 5p": 99, "the rest": 1}, "shares_of_the_lowest_empty_state_percent": {"Sc 3d": 80, "Te 5p": 5, "the rest": 15}}, "structure": {"cell": {"a": 4.071, "b": 14.332, "c": 11.04}, "sites": [["Na", "4c", 0, 0.2438, 0.25], ["Be", "4c", 0, 0.5316, 0.25], ["Sc", "4a", 0, 0, 0], ["Te", "4c", 0, 0.9252, 0.25], ["Te", "8f", 0, 0.367, 0.5706]], "relaxed_in": "r²SCAN+rVV10", "starting_structure": "a calculated one from the Open Quantum Materials Database"}, "ground_state": {"method": "r²SCAN+rVV10", "program": "our DFT code", "energy_above_hull_meV_per_atom": 61, "magnetic_order": "none"}, "notes_on_the_results": {"notes": ["Part of Sc 3d lies far down, among the s bands, which pull its lower mark down to −7.1 eV, so that isn't given as a value."]}, "run_times": {"this_property": ["Our DFT code, r²SCAN+rVV10 single point with density of states (12 atoms, 147 k-points, 980-point k-mesh for the density of states): 60 s on 16 vCPUs (Intel Xeon)."]}}